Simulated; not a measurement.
{"formula": "TiN", "space_group": "Fm-3m", "property": "relaxed structure and ground state", "method": {"name": "r²SCAN0", "program": "dft", "in_general": "The crystal is relaxed with density functional theory in a plane-wave PAW code, using r²SCAN0, a hybrid of r²SCAN with a quarter of exact exchange, with spin. DFT starts from a learned potential's guess (PET-MAD or PET-OMat) where that lies near the starting structure, and from the starting structure too where the guess goes far. A few collinear magnetic orders are tried wherever a moment survives, and the relaxation keeps the starting symmetry unless such an order lowers it. All this is at 0 K, for perfectly ordered crystals, without zero-point energy, spin–orbit coupling, a Hubbard U or long-range dispersion forces. Here r²SCAN relaxes each crystal first and searches its magnetic orders. r²SCAN0 then relaxes it again on a coarser k-mesh, and its energy is corrected to the usual mesh by the change that r²SCAN shows between the two. In HSE06, where we tested it, that leaves an error of about 2 meV per atom in an insulator, and up to 20 in a metal. Where both functionals give a crystal no moments and a gap of over 0.15 eV, and r²SCAN shows that the coarser mesh displaces its structure, that is corrected in the same way."}, "notes": ["r²SCAN0 began from r²SCAN's result, and ran on a coarser k-mesh. Its energy is corrected to the usual mesh by the change that r²SCAN shows between the two, which in a metal leaves it uncertain by 5 to 20 meV per atom."], "values": {"volume_Å3_per_atom": 9.29, "density_g_per_cm3": 5.53, "formation_energy_eV_per_atom": -1.908, "band_gap_eV": 0.0, "magnetic_order": "antiferromagnetic", "net_spin_moment_μB_per_formula_unit": 0.0, "largest_atomic_spin_moment_μB": 0.14}, "structure": {"cell": {"a": 4.204}, "sites": [["Ti", "4a", 0, 0, 0], ["N", "4b", 0.5, 0.5, 0.5]], "relaxed_in": "r²SCAN0", "starting_structure": "a measured one from the Crystallography Open Database", "before_relaxation": {"space_group": "Fm-3m", "cell": {"a": 4.238}, "sites": [["Ti", "4a", 0, 0, 0], ["N", "4b", 0.5, 0.5, 0.5]]}}, "measured": ["Measured at an unlisted temperature: a = 4.238 Å (Acta Chemica Scandinavica, 1954; COD 1100036). The relaxed volume is 2.4% smaller."], "notes_on_the_results": {"notes": ["Relaxed TiN: space group Fm-3m, 2 atoms in the primitive cell, 9.29 Å³ per atom, 5.53 g/cm³", "Neighbours: Ti has 6 N at 2.10 Å and 12 Ti at 2.97 Å [TiN₆ octahedron]. N has 6 Ti at 2.10 Å.", "Formation energy: −1.908 eV per atom, from ω-Ti (space group P6/mmm, ferrimagnetic in the lowest state that our search found in r²SCAN0, unlike the real metal; r²SCAN0 puts this form 99 meV per atom lower than hcp Ti) and N₂ molecules.", "Magnetism: antiferromagnetic, with no net moment. Spins are opposed in half of the Ti–Ti pairs at 2.97 Å and in all at 4.20 Å. The spins form alternating (111) layers, 2.4 Å apart. The pairs that N bridges at over 140° are Ti–N–Ti at 4.20 Å (180°), all opposed. The moments within atomic spheres, whose radii are about 0.4 of each atom's shortest bond and so grow with it, are Ti ±0.14 μB. r²SCAN's lowest order has no gap, and this order is the lowest with opposed spins that a search in r²SCAN with a U found.", "r²SCAN had relaxed the crystal to 9.48 Å³ per atom.", "Band gap (r²SCAN0): none, so it is a metal."]}, "run_times": {"this_calculation": ["r²SCAN single point, 8 runs: from 1 s (2 atoms, 14×14×14 k-mesh, light settings) to 25 s (4 atoms, 1,372 k-points, spin-polarised) on 4 vCPUs (Intel Xeon), summing to 64 s.", "r²SCAN single point, 2 runs (4 atoms, 5,324 k-points, spin-polarised): 9 to 10 s each on 16 vCPUs (AMD EPYC).", "r²SCAN relaxation, 2 runs (2 atoms): 4 s (17×17×17 k-mesh, 4 steps) and 5 s (22×22×22 k-mesh, 3 steps) on 4 vCPUs.", "r²SCAN+U single point, 10 runs: from 2 s (2 atoms, 14×14×14 k-mesh, light settings) to 61 s (4 atoms, 1,323 k-points, spin-polarised) on 4 vCPUs (Intel Xeon), summing to 3.0 min.", "r²SCAN+U search for the lowest filling of the orbitals (2 atoms, 5×5×5 k-mesh, spin-polarised, light settings): 10 s on 4 vCPUs (Intel Xeon).", "r²SCAN0 single point, 7 runs: from 32 s (2 atoms, 14×14×14 k-mesh) to 31 min (4 atoms, 1,372 k-points, spin-polarised) on 16 vCPUs, summing to 87 min.", "PBEsol+U single point, 7 runs (spin-polarised): from 2 s (2 atoms, 5×5×5 k-mesh) to 5 s (4 atoms, 64 k-points) on 4 vCPUs (Intel Xeon), summing to 22 s.", "PBEsol+U search for the lowest filling of the orbitals, 2 runs (spin-polarised, light settings): 12 s (2 atoms, 5×5×5 k-mesh) and 20 s (4 atoms, 64 k-points) on 4 vCPUs (Intel Xeon).", "r²SCAN0 single point, with its SCF unconverged, 2 runs (2 atoms, 14×14×14 k-mesh, spin-polarised): 19 to 35 s each on 16 vCPUs.", "r²SCAN0 relaxation, 2 runs: 2.0 min (2 atoms, 14×14×14 k-mesh, 4 steps) and 43 min (4 atoms, 1,372 k-points, spin-polarised, 5 steps) on 16 vCPUs.", "Together these used 36 vCPU-hours."]}}